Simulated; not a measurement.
{"formula": "RbNpNbO6", "space_group": "Imma", "property": "magnetic ordering temperature, exchange couplings and magnons", "method": {"name": "r²SCAN+U (U = 1 eV on Np) fit to collinear orders' energies, with a classical Monte Carlo", "program": "The DFT code and UppASD 6.0.2", "known_error": "Our tests had too few crystals with such spins to give its error."}, "notes": ["The couplings are from the energies of collinear orders, with the relaxed crystal held. 14 runs were made, in cells of up to 36 atoms. The k-meshes have 18 to 27 points.", "The Curie–Weiss temperature is much rougher than an ordering temperature, and can have the wrong sign where couplings compete.", "With the same couplings, quantum spins S would have mean-field and Curie–Weiss temperatures (S + 1)/S times as large as these classical ones.", "With a U the couplings and magnons may still be too strong. Classical spins order too low, which can hide that in the temperature.", "The remaining notes are on the crystal's structure and ground state.", "The ground state's moments on neptunium are the spins alone, without the orbital moments that spin–orbit coupling brings. The real moments on neptunium, and their order, may be quite different, or they may vanish.", "With spin–orbit coupling a gap in r²SCAN+U is usually too narrow, so it needn't be nearer the real one than the gap without.", "r²SCAN+U can choose the wrong magnetic order, or give one to a crystal that really has none."], "caution": "The crystal's structure or ground state is in some doubt; see the notes after the results.", "values": {"neel_temperature_K": null}, "structure": {"cell": {"a": 7.414, "b": 7.767, "c": 10.669}, "sites": [["Rb", "4e", 0, 0.25, 0.6095], ["Np", "4a", 0, 0, 0], ["Nb", "4c", 0.25, 0.25, 0.25], ["O", "4e", 0, 0.25, 0.3065], ["O", "4e", 0, 0.25, 0.9248], ["O", "16j", 0.1958, 0.0663, 0.1249]], "relaxed_in": "r²SCAN+U (U = 1 eV on Np)", "starting_structure": "a calculated one from the Alexandria database"}, "ground_state": {"method": "r²SCAN+U", "program": "dft", "energy_above_hull_meV_per_atom": 34, "magnetic_order": "antiferromagnetic"}, "notes_on_the_results": {"notes": ["Because of the f moments of Np, none of the figures below is given as a value.", "They are fitted to E = −Σ J e·e over pairs of unit vectors, so a positive J favours parallel spins. There are 6 couplings, out to 7.8 Å, which take in those of longer bonds. Of the couplings, 1 is too small to tell from none, and taken as none. The fit misses the energies by 0.01 meV per spin, where those energies span 6.4 meV per spin. The spins are Np 1.0 μB, by the orders' net moments. Spin–orbit coupling is left out, and the functional describes the f moments of Np badly, so what follows may be far from the truth.", "The chief couplings in meV, each with the first atom's number of such neighbours and how their spins lie: Np–Np −2.53 (2 at 3.88 Å, opposed), +0.02 (4 at 6.50 Å, parallel), −0.02 (2 at 7.41 Å, parallel), −0.34 (4 at 7.57 Å, opposed), +0.07 (2 at 7.77 Å, parallel).", "All of one atom's couplings add up to: Np +6.57 meV. In such a sum each counts as positive where it favours this order. In the model, parallel spins lie 6.4 meV per spin above this order, with the structure held.", "In the model this order is stable against every small turn, so no spiral, canting or other order lies lower.", "In a classical Monte Carlo (UppASD) it orders at 14 K, against 25 K in mean field. The Curie–Weiss temperature is −24 K for these classical spins.", "Magnons, by UppASD's linear spin-wave theory without anisotropy: their band is 14 meV wide, and long waves travel at 7.9 km/s in the fastest direction and 3.2 in the slowest.", "The remaining notes are on the crystal's structure and ground state.", "The ground state's band edges weren't searched for again with spin–orbit coupling, so its gap with that may be too wide."]}, "run_times": {"this_property": ["r²SCAN+U single point, 12 runs (36 atoms, spin-polarised): from 29 s to 67 s (both of those: 3×3×3 k-mesh) on 16 vCPUs (Intel Xeon), summing to 8.5 min.", "r²SCAN+U single point, 2 runs (18 atoms, 3×3×3 k-mesh, spin-polarised): 33 to 40 s each on 4 vCPUs (Intel Xeon).", "UppASD, classical Heisenberg Monte Carlo temperature scan with the model's ground state and spin waves (4 spins and 28 couplings per cell, supercells of some thousands of spins): 16 s on 16 vCPUs (AMD EPYC).", "Together these used 2.4 vCPU-hours."]}}